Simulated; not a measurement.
{"material": "amorphous Ge₁₇Se₆₄Te₁₉", "family": "infrared chalcogenide glasses", "design": {"base": "Se", "second": "Ge", "second_percent": 17, "third": "Te", "third_percent": 19, "fourth": null, "fourth_percent": 0}, "nominal_atomic_percent": {"Ge": 17.0, "Se": 64.0, "Te": 19.0}, "method": "One cell of this glass, which learned potentials quenched from the melt and DFT then relaxed. One cell's values scatter about the glass's. The melts were cooled under a load, which was chosen to bring six trial glasses near their measured densities. So fast a quench leaves more disorder than a real glass has, and the composition may really crystallise or unmix. VASP then calculated the cells in r²SCAN+rVV10 at one k-point, without spin. A cell counts as relaxed if no force is over 0.15 eV/Å. A learned potential proposes how the ions follow a strain or a field, and directions in which it slides are pinned. That can leave one cell's modulus a fifth too high. The moduli are Voigt's averages, an upper bound. Neighbours are counted within 0.4 Å of the sum of their covalent radii but not across four-membered rings, and their means are over the atoms. The mean bond length averages each kind of bond's median. The formation energy is from the elements' crystals and molecules, whose runs had their own cutoff and k-meshes, with no correction. The electrons' responses are plain r²SCAN's. The spectrum is of independent electrons on a finer mesh, with the empty bands raised by HSE06's shift. Tauc's line is fitted where α is 100,000 to 400,000 per cm. The index is at 1550 nm, from that spectrum alone. The index leaves out the defects' absorption, below the Tauc gap or under 0.25 eV in r²SCAN. A nearly gapless cell's index can be a fifth from the others'.", "check_against_measurements": {"summary": "Against measurements on chalcogenide films and glasses, this method's mean error, and its root-mean-square error in a change, were: density 3% low and 4% (32 cases, and 1 with no value); Young's modulus 14% low and 20% (32 cases); index 7% high and 11% (18 cases); dielectric constant κ 4% high and 24% (8 cases, and 2 with no value); Tauc gap 22% low and 29% (27 cases). Over amorphous materials of all sorts, they were 1% high and 2% for 50 bond lengths, and 1% high and 13% for 53 coordination numbers. Between like materials the Tauc gap did no better than predicting no change. There were too few cases to judge dielectric constant κ. No formation energy or thermal conductivity was compared.", "properties": {"density": {"bar": "met", "least_change_taken_as_resolved": "10%"}, "Young's modulus": {"bar": "missed, with an error in a change of 20%, against a bar of 13% and 44% for predicting no change", "least_change_taken_as_resolved": "22%"}, "refractive index": {"bar": "missed, with an error in a change of 11%, against a bar of 3.5% and 22% for predicting no change", "least_change_taken_as_resolved": "13%"}, "mean bond length": {"bar": "missed, with an error in a change of 2.7% among films, against a bar of 2% and 22% for predicting no change", "least_change_taken_as_resolved": "4%"}, "mean coordination number": {"bar": "missed, with an error in a change of 13% (15% among films), against a bar of 10% and 69% for predicting no change", "least_change_taken_as_resolved": "17%"}}, "failed": {"Tauc gap, between like materials": "an error in a change of 29%, against a bar of 9% and 24% for predicting no change"}}, "atoms_in_the_cell": {"Ge": 17, "Se": 64, "Te": 19}, "density_g_per_cm3": 4.516, "youngs_modulus_gpa": 14.266, "mean_coordination": 2.36, "mean_bond_length_angstrom": 2.451, "formation_energy_ev_per_atom": -0.067, "bulk_modulus_gpa": 11.627, "shear_modulus_gpa": 5.506, "failures": [], "structure_from_the_learned_potential": {"cubic_cell_side_angstrom": 14.752, "positions_angstrom": {"Ge": [[6.636, 0.128, 4.01], [14.733, 0.461, 4.238], [9.349, 10.527, 9.492], [14.153, 11.724, 4.58], [14.357, 6.821, 2.354], [1.963, 0.546, 12.619], [6.808, 1.957, 13.822], [14.459, 8.873, 14.176], [10.987, 4.842, 3.145], [1.83, 3.457, 13.401], [10.458, 12.599, 11.452], [2.611, 6.446, 0.516], [13.034, 2.869, 5.142], [1.008, 12.052, 13.527], [5.651, 0.36, 11.442], [0.87, 11.594, 7.313], [4.968, 1.917, 5.757]], "Se": [[8.27, 11.615, 11.343], [11.481, 11.532, 9.596], [1.192, 5.33, 9.261], [13.405, 12.278, 6.775], [11.633, 3.947, 1.047], [14.693, 8.198, 6.908], [5.567, 14.656, 1.859], [6.932, 2.426, 4.502], [14.55, 10.994, 0.542], [8.728, 5.606, 3.143], [5.306, 5.428, 2.482], [8.436, 13.488, 4.75], [2.945, 2.355, 4.57], [3.197, 12.413, 14.418], [1.001, 10.555, 11.614], [14.419, 4.414, 13.809], [0.881, 8.573, 3.151], [7.257, 14.484, 13.083], [1.851, 8.034, 13.684], [8.248, 10.955, 7.471], [5.828, 2.158, 1.216], [3.637, 4.953, 13.717], [8.21, 12.277, 0.414], [2.064, 13.316, 8.409], [7.03, 1.965, 8.507], [14.163, 2.425, 3.079], [4.54, 10.597, 7.103], [6.903, 6.119, 12.435], [10.248, 0.219, 11.315], [1.893, 2.44, 11.229], [12.679, 6.321, 4.006], [4.425, 7.448, 1.697], [10.898, 7.607, 8.191], [12.963, 7.401, 0.466], [3.649, 13.816, 11.784], [7.818, 5.489, 6.859], [4.445, 5.24, 4.657], [10.294, 14.117, 3.52], [13.887, 13.411, 2.943], [2.277, 0.052, 4.49], [13.427, 0.805, 6.229], [1.205, 5.098, 1.885], [6.281, 14.614, 9.202], [10.706, 3.126, 4.769], [0.889, 9.555, 8.545], [13.913, 4.619, 6.434], [10.225, 8.868, 1.895], [5.028, 3.019, 7.863], [5.249, 11.539, 2.724], [14.714, 14.035, 12.688], [5.214, 14.281, 5.828], [6.776, 10.601, 1.103], [8.695, 3.363, 13.782], [2.999, 6.075, 7.887], [11.097, 13.97, 14.603], [1.697, 11.357, 5.078], [11.84, 12.081, 13.313], [9.302, 8.164, 9.892], [9.014, 10.266, 3.456], [13.7, 9.461, 11.988], [10.713, 2.124, 8.125], [5.415, 2.643, 12.016], [12.91, 9.846, 3.854], [2.324, 1.522, 14.72]], "Te": [[10.5, 12.239, 1.717], [9.533, 7.269, 6.059], [1.901, 7.223, 5.588], [4.914, 9.387, 12.577], [12.133, 0.723, 9.678], [8.669, 7.082, 1.077], [9.88, 3.904, 9.796], [0.412, 3.184, 8.181], [2.98, 10.882, 1.773], [12.25, 5.002, 10.452], [6.337, 9.385, 8.441], [10.838, 10.322, 5.348], [7.534, 8.635, 12.42], [3.921, 11.811, 9.305], [9.744, 2.261, 1.115], [5.762, 6.89, 6.177], [3.943, 8.014, 10.26], [5.833, 5.935, 10.151], [12.944, 3.023, 12.289]]}}, "structure_relaxed_by_dft": {"cubic_cell_side_angstrom": 14.742, "positions_angstrom": {"Ge": [[6.638, 0.198, 4.008], [14.643, 0.417, 4.162], [9.412, 10.512, 9.482], [14.233, 11.664, 4.547], [14.295, 6.793, 2.354], [1.872, 0.615, 12.608], [6.878, 1.851, 13.754], [14.481, 8.854, 14.172], [10.911, 4.859, 3.103], [1.755, 3.598, 13.28], [10.536, 12.585, 11.451], [2.566, 6.386, 0.593], [12.945, 2.837, 5.069], [1.045, 12.073, 13.561], [5.595, 0.307, 11.386], [0.976, 11.604, 7.294], [4.829, 1.913, 5.736]], "Se": [[8.337, 11.609, 11.329], [11.531, 11.589, 9.537], [1.038, 5.264, 9.246], [13.509, 12.311, 6.73], [11.634, 4.134, 0.958], [14.666, 8.245, 6.982], [5.614, 14.675, 1.844], [6.8, 2.512, 4.514], [14.653, 10.951, 0.602], [8.644, 5.611, 3.174], [5.222, 5.388, 2.547], [8.504, 13.661, 4.812], [2.842, 2.351, 4.479], [3.209, 12.509, 14.476], [1.139, 10.569, 11.665], [14.39, 4.705, 13.479], [0.863, 8.515, 3.16], [7.122, 14.322, 13.067], [1.82, 7.888, 13.672], [8.285, 10.879, 7.457], [5.843, 2.167, 1.119], [3.65, 4.962, 13.747], [8.213, 12.244, 0.505], [2.183, 13.383, 8.313], [6.928, 1.919, 8.451], [13.987, 2.329, 2.959], [4.633, 10.685, 7.19], [6.927, 6.076, 12.547], [10.457, 0.231, 11.459], [1.925, 2.471, 11.16], [12.601, 6.309, 4.011], [4.376, 7.422, 1.754], [10.981, 7.57, 8.162], [12.904, 7.459, 0.473], [3.538, 13.841, 11.762], [7.776, 5.557, 6.905], [4.406, 5.253, 4.754], [10.286, 14.264, 3.462], [13.853, 13.319, 2.891], [2.223, 0.048, 4.335], [13.351, 0.77, 6.162], [1.126, 5.032, 1.928], [6.179, 14.536, 9.127], [10.613, 3.091, 4.674], [0.893, 9.613, 8.607], [13.931, 4.567, 6.308], [10.221, 8.874, 2.09], [4.895, 2.961, 7.879], [5.221, 11.615, 2.799], [14.656, 13.997, 12.685], [5.167, 14.27, 5.766], [6.764, 10.593, 1.223], [8.87, 3.107, 13.54], [2.912, 6.007, 7.99], [11.164, 13.86, 14.637], [1.792, 11.287, 5.062], [11.874, 11.961, 13.332], [9.456, 8.158, 9.906], [9.049, 10.367, 3.644], [13.795, 9.492, 11.978], [10.6, 1.909, 8.043], [5.498, 2.594, 11.957], [12.969, 9.748, 3.95], [2.06, 1.677, 14.698]], "Te": [[10.481, 12.222, 1.825], [9.609, 7.157, 6.033], [1.902, 7.221, 5.743], [5.024, 9.424, 12.6], [12.185, 0.776, 9.689], [8.558, 7.224, 1.206], [9.78, 3.776, 9.634], [0.384, 3.093, 8.094], [2.969, 10.925, 1.81], [12.134, 4.95, 10.212], [6.353, 9.32, 8.467], [10.908, 10.368, 5.444], [7.624, 8.587, 12.537], [3.919, 11.859, 9.39], [9.99, 2.21, 0.927], [5.713, 6.949, 6.221], [3.982, 8.046, 10.333], [5.904, 5.995, 10.251], [12.948, 3.068, 12.152]]}}, "run_times": ["melt and quench on a learned NEP in LAMMPS, and an anneal on PET-MAD-S 1.6, 6 runs (100 atoms): 792 to 1,072 s each on 4 vCPUs (AMD EPYC, Intel Xeon).", "r²SCAN+rVV10 relaxation in VASP, 6 runs (100 atoms): 733 to 2,670 s each on 16 vCPUs (AMD EPYC).", "a step, with no result, 4 runs: 94 to 123 s each on 16 vCPUs (AMD EPYC, Intel Xeon).", "r²SCAN+rVV10 elastic constants in VASP, 6 runs (100 atoms): 1,085 to 1,662 s each on 16 vCPUs (AMD EPYC).", "HSE06 levels in VASP, 4 runs (100 atoms): 229 to 1,913 s each on 16 vCPUs (AMD EPYC).", "r²SCAN optical spectrum in VASP, 4 runs (100 atoms): 556 to 817 s each on 16 vCPUs (AMD EPYC)."]}